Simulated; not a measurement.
{"formula": "MnSeO3", "space_group": "P2_1/c", "property": "band gap and magnetic moments under pressure", "method": {"name": "r²SCAN+U (U = 1.7 eV on Mn), from cells of slightly less and more volume with the shape and atoms relaxed, at 0 K", "program": "dft", "known_error": "In our tests of r²SCAN on nine mostly stiff crystals without moments, the gap's dE/d ln V was on average 1.0 eV from the measured one and its dE/dP 7 meV per GPa, though a soft crystal's error per GPa can be many times that, and those tests say nothing of a magnet's slopes."}, "notes": ["The remaining notes are on the crystal's structure and ground state.", "A real form can lie above another if it is made at high pressure or temperature. DFT can also misrank two forms, as r²SCAN puts rutile above anatase, and hcp Co above bcc.", "In our tests on oxides, the gap in r²SCAN with a U missed measured ones by 0.5 eV on average, and was about as often too wide as too narrow.", "r²SCAN+U can choose the wrong magnetic order, or give one to a crystal that really has none."], "caution": "Some of these results are doubtful; see the notes after them.", "values": {"gap_slope_with_pressure_meV_per_GPa": -26.0, "gap_slope_with_log_volume_eV": 0.79, "least_direct_gap_slope_with_log_volume_eV": 1.94, "log_moment_slope_with_log_volume": 0.03, "hydrostatic_bulk_modulus_GPa": 30.4}, "structure": {"cell": {"a": 5.269, "b": 8.353, "c": 13.798, "beta": 98.89}, "sites": [["Mn", "4e", 0.0298, 0.2343, 0.2508], ["Mn", "4e", 0.4193, 0.0767, 0.6021], ["Se", "4e", 0.1331, 0.7177, 0.5034], ["Se", "4e", 0.4854, 0.5376, 0.3144], ["O", "4e", 0.0136, 0.2403, 0.8986], ["O", "4e", 0.1157, 0.2474, 0.091], ["O", "4e", 0.2291, 0.0446, 0.7406], ["O", "4e", 0.3087, 0.6082, 0.0016], ["O", "4e", 0.3302, 0.0633, 0.2756], ["O", "4e", 0.3567, 0.7244, 0.322]], "relaxed_in": "r²SCAN+U (U = 1.7 eV on Mn)", "starting_structure": "a measured one from the Crystallography Open Database"}, "ground_state": {"method": "r²SCAN+U", "program": "dft", "energy_above_hull_meV_per_atom": 6, "band_gap_eV": 3.75, "magnetic_order": "antiferromagnetic"}, "notes_on_the_results": {"notes": ["With 2% less and more volume (steps of 0.02 in ln V), and the shape and atoms relaxed, in the same magnetic order, the pressure changes by +0.64 and −0.58 GPa, which is a bulk modulus of 30.4 GPa. Each 1% of volume changes a by 0.15%, b by 0.86% and c by 0.02%, and the angles too.", "The r²SCAN+U gap changes by −14 meV when squeezed and by +18 meV when stretched, so dE/d ln V is 0.79 eV and dE/dP is −26.0 meV per GPa.", "The least direct gap changes by −37 meV when squeezed and by +41 meV when stretched, so its dE/d ln V is 1.94 eV and its dE/dP is −63.9 meV per GPa.", "The integral of the spin density's size, which is 0.98 μB per atom, changes by −0.05% when squeezed and by +0.05% when stretched, so d ln m/d ln V is 0.03.", "A slope of under 1 eV in the volume is within the method's error, so even its sign is unsure.", "The remaining notes are on the crystal's structure and ground state.", "The crystal lies 6 meV per atom above another structure of this formula, a measured one (COD 7008301) in space group P2_1/c too but with its atoms arranged differently."]}, "run_times": {"this_property": ["r²SCAN+U relaxation in a fixed cell, 9 runs (40 atoms, 72 k-points, spin-polarised): from 3.2 min (4 steps) to 5.9 min (6 steps) on 16 vCPUs (AMD EPYC), summing to 38 min.", "r²SCAN+U single point with band energies, 3 runs (40 atoms, 72 k-points, spin-polarised): from 1.7 min (bands at 33 k-points) to 2.0 min (bands at 34 k-points) on 16 vCPUs (AMD EPYC), summing to 5.7 min.", "Together these used 12 vCPU-hours."]}}